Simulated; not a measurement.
{"material": "amorphous SiO₂/largely crystalline HfO₂ with an oxide layer of Tc, at 10.9×10¹⁴ cations/cm²", "family": "thinner and thicker dipole layers between amorphous silica and largely crystalline hafnia", "design": {"dopant": "Tc", "codopant": null, "share": 50, "cations": 12}, "added_cations_1e14_per_cm2": {"Tc": 10.88}, "method": "Learned potentials made this structure. NEP89 quenched the two films, and PET-MAD relaxed them, and then, with every mass set to 25 u, melted the middle of the stack at 5000 K, held it at 3200 K for 4.5 ps, cooled it to 1400 K in 9 ps and then to 100 K, and relaxed it. r²SCAN at 500 eV (PAW, Γ point, dipole correction) then relaxed it for up to 12 steps, towards 0.12 eV/Å. Atoms tagged 0 stayed where the potentials put them, and those tagged 2 moved as one body. The undoped stacks' and crystalline oxides' values were calculated beforehand in the DFT code, with the same PAW files. A threshold shift is the vacuum step of a blank, which is the same stack with a layer of HfO₂, less this stack's. In trials with Tc alone, at eight cations a cell, no chain of bonds joined the silica to the hafnia in 8 of 11 cells. The shift of such a cell is that of two separate faces with the oxide between them, and not of a bonded gate stack. The blank's layer has as many cations as this one. What HSE06 adds to the blank is taken from a blank with eight. No cell was tested for whether bonds still join the silica to the hafnia.", "check_against_measurements": "At this dose the method failed its check. With La, Al and Y, mean shifts from the blank were 0.37 V off, where predicting no shift gives 0.29, though the three came out in the measured order. From the stack with no layer, which wasn't the check's zero, they were 0.20 V off. The measured values were interpolated or scaled from other doses, and the other elements and quantities are unchecked at this one. No measured shift was compared for Tc.", "limits": "There is no silicon channel, gate metal or fixed charge, and the layer was put at the interface by hand. The potentials have no explicit long-range electrostatics. PET-MAD's energies favour large dipoles more than r²SCAN's do, so it probably exaggerates differences between layers. The slab's free faces can set its gap. The melt's height is fixed by an assumed volume for each oxide, which the added thickness mostly repeats.", "note": "This is one small glass. Its step scatters from glass to glass by 0.6 to 1.2 V, depending on the layer, so only the mean of many is a prediction. A state's shares are as the DFT code divides it among the atoms, and another division would give other shares.", "zero_of_the_shifts": "The blank only adds HfO₂ to HfO₂, which should shift nothing, yet its vacuum step lies 0.41 ± 0.05 V from that of the stack with no layer, for an unknown cause. So the zero of these shifts is unsure by about that much, and those from the blank were mostly more negative than the measured ones.", "left_out_of_the_mean_because": "the gap was under 0.2 eV", "r2SCAN": {"vacuum_step_hafnia_less_silica_eV": -2.113, "slab_gap_eV": 0.054, "highest_filled_state_shares": {"O": 0.97, "Si": 0.0, "Hf": 0.0, "Tc": 0.03}, "lowest_empty_state_shares": {"O": 0.48, "Si": 0.0, "Hf": 0.04, "Tc": 0.48}, "threshold_shift_V": 0.253, "largest_force_left_eV_per_angstrom": 0.595, "dopants": {"Tc": {"effective_coordination_number": 3.88, "oxygen_bond_angstrom": 1.723, "share_of_its_oxygens_on_Si": 0.0, "share_of_its_oxygens_on_Hf": 0.44}}, "Si_O_Si_bridges": 48, "oxygens_on_one_Si": 0, "O_O_bonds": 0}, "structure_from_the_learned_potentials": {"cell_angstrom": [10.5, 10.5, 35.0], "elements": "O Si O O O O Si O O O Si O O Si O O Si Si Si O O Si O O O Si Si O Si O O O Si O O Si Si O O Si O Si O Si O O O O Si Si O O Si O O Si O O Si O O O O O O O Si O O O Si O O O Hf O O O O O Hf O O Hf O O Hf O O O Hf O O O Hf O O O Hf O Hf O O O O O O O O O O O Hf O O Hf Hf Hf O O Hf O O Hf Hf Hf Hf Hf Hf Hf O O O Hf Hf Hf O O O O O O Hf O O O Tc Tc O O O O O O O O Tc O O Tc O Tc O O O Tc O O O O O O O O O O O O O Tc O Tc O O Tc O O Tc O O Tc O O O O Tc O O", "tags": "010010001011001101110100101100110100100110001000000100100001011101101111112212221112112212212112212111222112122222112122222121222111111121111212111111111111111111111111111111111111111111111111111111", "positions_angstrom": [[7.891, 5.193, 6.209], [9.348, 1.789, 10.268], [6.822, 0.282, 7.939], [1.609, 0.13, 7.89], [1.858, 1.575, 10.175], [0.536, 1.276, 5.768], [8.693, 3.921, 6.874], [8.406, 7.182, 7.911], [3.521, 8.995, 11.852], [0.491, 7.145, 7.803], [8.818, 4.685, 9.988], [7.82, 1.713, 9.752], [2.058, 3.404, 5.26], [9.74, 7.282, 8.849], [9.685, 6.087, 9.99], [7.084, 8.928, 9.791], [4.563, 2.6, 8.148], [2.379, 7.98, 11.3], [3.266, 5.107, 11.361], [7.298, 5.005, 10.465], [5.439, 8.671, 7.642], [9.982, 9.339, 11.075], [3.94, 5.146, 5.121], [1.858, 6.798, 5.53], [3.04, 5.215, 9.747], [4.308, 0.776, 5.819], [6.029, 5.963, 10.837], [0.922, 8.71, 11.556], [6.03, 9.64, 8.793], [7.02, 7.79, 5.736], [6.046, 9.781, 12.04], [3.956, 1.1, 11.769], [7.302, 1.797, 8.205], [9.851, 8.733, 9.561], [4.41, 7.724, 5.375], [0.564, 7.515, 6.207], [7.11, 8.705, 11.409], [9.622, 7.086, 5.579], [4.414, 2.258, 5.071], [3.166, 2.226, 10.91], [9.828, 0.499, 11.162], [1.221, 1.483, 8.692], [6.127, 2.892, 8.246], [3.434, 6.524, 5.857], [4.873, 5.185, 11.682], [3.928, 3.719, 7.193], [5.436, 10.142, 5.462], [4.317, 1.161, 7.411], [8.194, 6.815, 6.33], [3.628, 3.622, 5.604], [8.135, 2.38, 6.921], [2.51, 6.456, 11.956], [0.884, 2.815, 6.189], [3.536, 6.479, 7.466], [10.133, 1.553, 8.879], [1.424, 10.497, 6.268], [8.848, 4.271, 8.434], [2.868, 0.084, 5.531], [5.616, 8.594, 6.026], [9.478, 3.37, 10.785], [0.703, 9.109, 5.949], [6.608, 7.197, 11.71], [2.798, 3.583, 11.755], [4.83, 10.158, 9.768], [10.112, 3.799, 6.1], [4.076, 2.654, 9.657], [3.658, 6.55, 9.054], [1.507, 2.741, 7.705], [5.24, 6.562, 9.522], [8.655, 8.852, 11.903], [4.578, 10.136, 11.395], [2.785, 7.775, 9.711], [3.409, 5.015, 22.653], [2.315, 3.111, 25.733], [10.029, 0.553, 28.4], [8.281, 9.937, 28.113], [1.679, 10.216, 24.514], [6.529, 9.615, 29.925], [8.28, 7.213, 27.921], [8.277, 1.963, 27.914], [8.463, 9.55, 20.569], [1.408, 6.601, 21.474], [8.49, 9.697, 18.609], [4.778, 8.467, 29.502], [6.369, 7.244, 19.228], [5.042, 6.544, 23.58], [1.278, 8.469, 29.506], [1.278, 4.69, 28.116], [1.063, 4.088, 23.716], [4.778, 9.938, 28.11], [8.278, 3.214, 29.5], [7.578, 0.84, 23.939], [8.279, 4.688, 28.113], [7.08, 0.292, 21.044], [1.462, 4.876, 25.592], [3.03, 1.922, 29.869], [3.033, 7.173, 29.878], [10.279, 8.431, 25.966], [6.528, 5.802, 28.404], [3.224, 7.952, 24.503], [3.009, 7.099, 22.753], [1.351, 0.955, 13.468], [4.776, 4.69, 28.114], [6.525, 7.174, 29.873], [6.528, 1.922, 29.867], [3.075, 5.894, 26.234], [7.783, 0.562, 16.125], [4.775, 7.214, 27.918], [0.071, 1.595, 23.791], [4.776, 1.963, 27.913], [10.025, 1.921, 29.872], [1.278, 9.938, 28.113], [3.028, 0.553, 28.398], [1.275, 7.216, 27.923], [4.726, 4.077, 24.814], [0.99, 0.165, 22.567], [8.28, 8.466, 29.504], [8.164, 1.609, 25.653], [3.027, 9.615, 29.926], [1.275, 1.966, 27.916], [4.777, 3.214, 29.499], [10.03, 9.613, 29.929], [10.026, 7.171, 29.882], [6.242, 1.209, 22.555], [10.028, 5.804, 28.407], [1.294, 1.364, 25.611], [1.277, 3.216, 29.502], [6.53, 0.551, 28.398], [3.027, 5.804, 28.406], [8.078, 4.964, 25.673], [10.219, 8.804, 23.263], [1.097, 6.6, 24.211], [0.355, 2.819, 21.587], [2.25, 3.366, 22.303], [4.748, 7.16, 25.76], [4.99, 2.266, 25.919], [6.528, 4.362, 29.927], [10.067, 5.37, 26.237], [8.202, 2.57, 22.229], [9.964, 0.842, 26.289], [6.879, 3.293, 25.966], [10.028, 4.362, 29.929], [3.776, 10.003, 24.439], [3.026, 4.362, 29.929], [1.56, 4.009, 17.648], [6.451, 3.067, 18.308], [2.895, 3.581, 18.547], [7.527, 2.589, 14.345], [4.568, 1.404, 20.865], [7.059, 4.819, 23.823], [7.531, 3.322, 15.891], [9.108, 1.703, 13.951], [4.278, 7.299, 21.105], [4.899, 1.328, 24.209], [3.807, 7.618, 16.856], [2.593, 1.533, 22.849], [3.137, 9.104, 16.326], [9.062, 3.329, 24.727], [8.651, 6.785, 24.476], [0.369, 1.752, 14.57], [6.734, 8.58, 16.653], [5.39, 4.711, 23.329], [4.931, 3.594, 15.907], [5.4, 3.281, 22.319], [0.876, 3.343, 14.73], [6.001, 7.072, 20.843], [1.034, 7.357, 18.801], [9.986, 10.425, 21.281], [9.419, 4.868, 22.568], [4.848, 10.05, 22.533], [6.456, 6.042, 26.233], [6.662, 5.596, 17.005], [4.373, 10.135, 15.751], [9.34, 7.564, 20.522], [5.163, 9.021, 25.499], [6.176, 1.651, 14.096], [4.234, 9.472, 19.753], [10.341, 5.085, 19.684], [6.298, 5.456, 21.336], [5.772, 4.193, 17.244], [2.517, 3.67, 20.261], [0.277, 6.647, 20.107], [0.456, 1.005, 16.071], [4.249, 4.756, 18.28], [9.652, 3.227, 22.86], [9.355, 8.804, 16.014], [6.426, 0.858, 26.352], [10.168, 7.63, 24.517], [7.048, 8.173, 21.679], [2.579, 9.182, 22.283], [8.091, 9.544, 16.828], [3.26, 0.71, 26.192], [7.45, 3.838, 13.232], [3.347, 2.032, 18.139], [2.347, 9.869, 17.646], [3.689, 10.427, 20.999], [2.011, 8.826, 15.073], [2.058, 0.404, 20.606]]}, "structure_after_r2SCAN": {"cell_angstrom": [10.5, 10.5, 35.0], "elements": "O Si O O O O Si O O O Si O O Si O O Si Si Si O O Si O O O Si Si O Si O O O Si O O Si Si O O Si O Si O Si O O O O Si Si O O Si O O Si O O Si O O O O O O O Si O O O Si O O O Hf O O O O O Hf O O Hf O O Hf O O O Hf O O O Hf O O O Hf O Hf O O O O O O O O O O O Hf O O Hf Hf Hf O O Hf O O Hf Hf Hf Hf Hf Hf Hf O O O Hf Hf Hf O O O O O O Hf O O O Tc Tc O O O O O O O O Tc O O Tc O Tc O O O Tc O O O O O O O O O O O O O Tc O Tc O O Tc O O Tc O O Tc O O O O Tc O O", "tags": "010010001011001101110100101100110100100110001000000100100001011101101111112212221112112212212112212111222112122222112122222121222111111121111212111111111111111111111111111111111111111111111111111111", "positions_angstrom": [[7.891, 5.193, 6.209], [9.34, 1.793, 10.269], [6.822, 0.282, 7.939], [1.609, 0.13, 7.89], [1.856, 1.58, 10.177], [0.536, 1.276, 5.768], [8.693, 3.921, 6.874], [8.406, 7.182, 7.911], [3.514, 8.99, 11.844], [0.491, 7.145, 7.803], [8.812, 4.692, 9.981], [7.815, 1.717, 9.754], [2.058, 3.404, 5.26], [9.74, 7.282, 8.849], [9.686, 6.091, 9.992], [7.081, 8.933, 9.8], [4.563, 2.6, 8.148], [2.369, 7.981, 11.285], [3.268, 5.109, 11.355], [7.286, 5.018, 10.437], [5.439, 8.671, 7.642], [9.97, 9.343, 11.076], [3.94, 5.146, 5.121], [1.858, 6.798, 5.53], [3.039, 5.218, 9.746], [4.308, 0.776, 5.819], [6.024, 5.975, 10.826], [0.912, 8.708, 11.561], [6.03, 9.64, 8.793], [7.02, 7.79, 5.736], [6.032, 9.783, 12.05], [3.948, 1.095, 11.772], [7.302, 1.797, 8.205], [9.839, 8.734, 9.567], [4.41, 7.724, 5.375], [0.564, 7.515, 6.207], [7.102, 8.712, 11.413], [9.622, 7.086, 5.579], [4.414, 2.258, 5.071], [3.164, 2.226, 10.907], [9.812, 0.501, 11.173], [1.221, 1.483, 8.692], [6.127, 2.892, 8.246], [3.434, 6.524, 5.857], [4.877, 5.189, 11.68], [3.928, 3.719, 7.193], [5.436, 10.142, 5.462], [4.317, 1.161, 7.411], [8.194, 6.815, 6.33], [3.628, 3.622, 5.604], [8.135, 2.38, 6.921], [2.513, 6.461, 11.954], [0.884, 2.815, 6.189], [3.536, 6.479, 7.466], [10.133, 1.556, 8.889], [1.424, 10.497, 6.268], [8.848, 4.271, 8.434], [2.868, 0.084, 5.531], [5.616, 8.594, 6.026], [9.457, 3.375, 10.796], [0.703, 9.109, 5.949], [6.601, 7.203, 11.712], [2.806, 3.587, 11.754], [4.824, 10.151, 9.766], [10.112, 3.799, 6.1], [4.081, 2.652, 9.661], [3.646, 6.555, 9.049], [1.507, 2.741, 7.705], [5.223, 6.584, 9.53], [8.646, 8.857, 11.913], [4.569, 10.135, 11.386], [2.762, 7.776, 9.701], [2.626, 5.889, 22.751], [1.049, 4.01, 26.094], [8.974, 1.384, 28.778], [7.226, 10.768, 28.491], [0.781, 11.215, 24.705], [5.474, 10.446, 30.302], [7.225, 8.044, 28.298], [7.221, 2.794, 28.291], [7.61, 10.511, 20.761], [0.508, 7.191, 21.809], [7.515, 10.761, 18.812], [3.723, 9.298, 29.88], [5.042, 7.539, 19.236], [3.972, 7.393, 24.002], [0.222, 9.3, 29.883], [0.222, 5.521, 28.493], [0.217, 5.163, 23.964], [3.723, 10.769, 28.488], [7.222, 4.045, 29.877], [6.566, 1.728, 24.331], [7.224, 5.519, 28.491], [6.175, 1.053, 21.501], [0.376, 5.821, 25.886], [1.974, 2.753, 30.247], [1.978, 8.004, 30.256], [9.21, 9.396, 26.357], [5.473, 6.633, 28.782], [2.204, 8.876, 24.803], [2.059, 8.058, 23.022], [1.222, 1.594, 13.345], [3.721, 5.52, 28.492], [5.47, 8.005, 30.25], [5.472, 2.753, 30.245], [2.02, 6.752, 26.57], [7.568, 1.482, 16.141], [3.719, 8.045, 28.296], [-0.863, 2.582, 24.095], [3.721, 2.794, 28.291], [8.97, 2.752, 30.25], [0.222, 10.77, 28.49], [1.973, 1.384, 28.776], [0.22, 8.047, 28.301], [3.614, 4.885, 25.104], [0.089, 1.155, 22.79], [7.224, 9.297, 29.882], [7.151, 2.496, 26.035], [1.972, 10.446, 30.303], [0.22, 2.797, 28.293], [3.722, 4.045, 29.877], [8.975, 10.444, 30.306], [8.97, 8.002, 30.259], [5.239, 1.991, 22.924], [8.972, 6.635, 28.785], [0.252, 2.227, 25.97], [0.221, 4.047, 29.879], [5.475, 1.382, 28.775], [1.972, 6.635, 28.784], [7.045, 5.878, 26.039], [9.041, 9.849, 23.662], [-0.024, 7.645, 24.569], [-0.717, 3.859, 21.855], [1.198, 4.438, 22.403], [3.698, 7.978, 26.118], [4.025, 3.126, 26.314], [5.472, 5.193, 30.305], [9.006, 6.26, 26.604], [7.224, 3.441, 22.594], [8.925, 1.694, 26.634], [5.842, 4.172, 26.315], [8.972, 5.192, 30.307], [2.845, 10.876, 24.919], [1.971, 5.193, 30.307], [0.81, 4.832, 17.631], [5.918, 3.322, 18.125], [1.976, 4.253, 18.664], [7.422, 3.256, 14.372], [3.723, 2.207, 21.138], [5.95, 5.754, 24.21], [6.989, 4.065, 15.834], [9.104, 2.47, 14.215], [3.364, 8.158, 21.401], [3.856, 2.196, 24.584], [2.714, 8.283, 17.947], [1.57, 2.619, 22.874], [2.076, 9.764, 17.346], [8.047, 4.22, 25.108], [7.564, 7.742, 24.889], [0.45, 2.586, 14.458], [6.179, 9.638, 16.56], [4.322, 5.529, 23.658], [4.362, 3.884, 15.751], [4.534, 4.044, 22.754], [0.957, 4.172, 14.236], [4.989, 7.746, 20.888], [0.244, 7.628, 19.017], [9.061, 11.458, 21.57], [8.357, 5.793, 23.056], [3.776, 10.874, 22.914], [5.385, 6.873, 26.61], [5.843, 5.983, 17.068], [3.305, 10.979, 17.335], [8.774, 8.685, 20.708], [4.16, 9.845, 25.964], [6.18, 2.278, 13.871], [3.348, 10.286, 20.075], [9.031, 5.931, 20.202], [5.292, 6.244, 21.646], [5.165, 4.452, 17.122], [1.583, 4.686, 20.333], [-0.609, 7.36, 20.418], [0.85, 2.111, 16.026], [3.602, 4.87, 18.226], [8.639, 4.139, 23.215], [8.894, 9.596, 16.561], [5.403, 1.712, 26.715], [9.051, 8.648, 24.879], [6.193, 8.906, 21.365], [1.495, 9.961, 22.422], [7.546, 10.496, 16.989], [2.221, 1.592, 26.579], [7.546, 4.474, 13.236], [1.974, 2.596, 18.527], [0.778, 10.27, 18.376], [2.764, 11.276, 21.276], [1.475, 9.532, 15.777], [1.172, 1.245, 20.797]]}, "run_times": ["melt and quench of 2 cells with the learned potential PET-MAD, 64 runs (198 atoms): 2,517 to 8,341 s each on 4 vCPUs (AMD EPYC, Intel Xeon).", "r²SCAN relaxation, 91 runs (198 atoms): 390 to 1,770 s each on 16 vCPUs (AMD EPYC, Intel Xeon).", "HSE06 single point (198 atoms): 1,706 s on 16 vCPUs (AMD EPYC).", "r²SCAN relaxation, 2 runs (198 atoms): 1,779 to 1,845 s each on 16 vCPUs (AMD EPYC, Intel Xeon)."]}